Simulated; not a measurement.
{"formula": "HfZr5Si4", "space_group": "P4/m", "property": "optical response and colour of a metal", "method": {"name": "r²SCAN", "program": "dft", "known_error": "In our tests on 21 metals, its reflectance near 633 nm missed the measured one by 4 percentage points in the median, but by 19 to 28 in copper, TiN and AuAl₂, and in an earlier test by 38 in VN."}, "notes": ["The spectrum is that of independent particles, without local fields or spin–orbit coupling. The free electrons' damping isn't calculated, but taken as 0.1 eV. The transitions between bands are smeared by 0.1 eV, and their lifetimes, which would smooth peaks and dips, are left out.", "A reflectance is a flat surface's at normal incidence, and the colour is that of its mirror reflection in daylight. They and ε are means over polarisations. The film is free-standing and has that mean ε, and the sunlight is AM1.5G. The sphere is far smaller than the wavelength, and a value for a range is a mean over photon energy.", "The lowest plasmon is taken as the first energy at which ε₁ rises through zero with an ε₂ under 2, or under 5 if that zero is sharp. The strongest peak of energy loss can lie far higher. Over 8 eV ε₁ often grazes zero, so the plasmon can be many eV wide, and another zero could have counted. Its energy hasn't been tested against measurement."], "values": {"unscreened_plasma_energy_of_free_electrons_eV": 3.43, "least_unscreened_plasma_energy_over_polarisations_eV": 3.21, "polarisation_of_plasmon_and_onset": "along c", "lowest_plasmon_eV": 17.96, "interband_onset_eV": null, "reflectance_percent": {"450 nm": 43, "550 nm": 48, "633 nm": 51, "650 nm": 51}, "permittivity_at_633_nm": {"ε1": 3.7, "ε2": 19}, "interband_ε2": {"0.5 eV": 59, "0.75 eV": 36, "1 eV": 24, "1.25 eV": 19, "1.5 eV": 20, "2 eV": 19, "3 eV": 14, "5 eV": 11}, "colour_CIELAB": {"L*": 75, "a*": 0, "b*": 5, "C*": 5}, "sunlight_absorbed_by_an_opaque_piece_percent": 48, "daylight_through_a_10_nm_film_percent": 26, "width_of_hyperbolic_range_eV": 0.0, "absorption_of_a_small_sphere_in_water_um2_per_um3": {"400 to 700 nm": 14, "700 to 1350 nm": 6.0}, "mean_interband_ε2_from_800_to_2500_nm": 29}, "structure": {"cell": {"a": 7.08, "c": 3.709}, "sites": [["Hf", "1a", 0, 0, 0], ["Zr", "1c", 0.5, 0.5, 0], ["Zr", "4k", 0.1732, 0.3261, 0.5], ["Si", "4j", 0.1218, 0.6235, 0]], "relaxed_in": "r²SCAN", "starting_structure": "a calculated one, made by putting other elements into a structure from the Materials Project or the Crystallography Open Database and relaxing it with the learned potential PET-OMat"}, "ground_state": {"method": "r²SCAN", "program": "dft", "energy_above_hull_meV_per_atom": 0, "magnetic_order": "none"}, "notes_on_the_results": {"notes": ["The free electrons' plasma energy is 3.43 eV (3.2 across c and 3.8 along c). The plasmon is given for light polarised along c, where the crystal conducts best. That polarisation's ε₁ first rises through zero at 1.19 eV, but with an ε₂ of 16 that is too damped to count as a plasmon. The lowest zero that is sharp, or has little loss, is the plasmon at 17.96 eV.", "For light polarised along c, the ε₂ of the transitions between bands is already over 1 at 0.3 eV, the lowest energy that is looked at, so no onset is given. A clear window, in which it stays under 1 just above the plasmon, is looked for only where the plasmon lies under 5 eV.", "The absorption of a small sphere of it in water has no strong, clear peak between 0.5 and 5 eV, but rises to 45 μm² per μm³ by 5 eV. The sphere's plasmon needs ε₁ near −3.5 and a small ε₂.", "From 5.26 eV to 6.49 eV, ε₁ is negative for one polarisation and positive for another, and that is the widest of several such stretches. But to count as hyperbolic it has to be larger in size than ε₂ in both, and no such range is 0.05 eV wide. Within that stretch it comes nearest at 5.76 eV, where ε is 1.3 + 9.0i across c and −1.4 + 9.2i along c."]}, "run_times": {"this_property": ["r²SCAN single point with independent-particle optics (10 atoms, 288 k-points, 85 empty bands): 33 min on 4 vCPUs (AMD EPYC)."]}}